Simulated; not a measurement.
{"formula": "AgTi2(PO4)3", "space_group": "R-3c", "property": "large polarons", "method": {"name": "r²SCAN, by Fröhlich's model and Feynman's solution of it, from the band masses, the Born charges and the vibrations at Γ", "program": "dft", "known_error": "In our tests on six simple semiconductors and halides, the electrons' coupling lay within 20% of the value that follows from measurements in five (listed by Devreese, arXiv:cond-mat/0004497) and was half of it in CuCl (whose measured phonon we took from memory), and holes, edges of d or f bands and compounds of Pb, Bi or Po weren't tested."}, "notes": ["Masses are in electron masses, at the polar phonons' energy from each band edge, and α is the Fröhlich coupling. The model leaves out short-range forces, which can trap a carrier whatever its α.", "Here k is in the reciprocal vectors of the cell that is given.", "The remaining notes are on the crystal's structure and ground state.", "r²SCAN puts Cu's and Ag's filled d levels too high, so such a compound's gap is typically 0.8 to 1.5 eV too narrow, and can close."], "structure": {"cell": {"a": 8.536, "c": 22.074}, "sites": [["Ag", "6b", 0, 0, 0], ["Ti", "12c", 0, 0, 0.1455], ["P", "18e", 0.2859, 0, 0.25], ["O", "36f", 0.0269, 0.1981, 0.1935], ["O", "36f", 0.0285, 0.1935, 0.9098]], "relaxed_in": "r²SCAN", "starting_structure": "a calculated one from the Materials Cloud three-dimensional crystals database, as copied in the data set Massive Atomic Diversity"}, "values": {"electron_frohlich_coupling": null, "electron_polaron_binding_meV": null, "electron_polaron_mass_m_e": null, "hole_frohlich_coupling": 5.42, "hole_polaron_binding_meV": 453, "hole_polaron_mass_m_e": null, "mean_longitudinal_polar_phonon_meV": 78}, "ground_state": {"method": "r²SCAN", "program": "dft", "energy_above_hull_meV_per_atom": 0, "magnetic_order": "none"}, "notes_on_the_results": {"notes": ["ε∞ is 3.81 and ε₀ is 15.5, and 1/ε∞ − 1/ε₀, as a mean over directions, is 0.198. The longitudinal polar modes that screen most lie between 59 and 151 meV.", "Electrons, at a point near k = (0.2, 0.2, 0): the conductivity mass is 20, and α uses ⟨√m⟩² = 11. Summed over the polar modes, α is 9.50, and with a mean phonon of 78 meV the length √(ħ/2mω) is 2.1 Å. The polaron is bound by 968 meV, and its mass is 1900. With the band's anisotropy, the coupling adds to the polaron's mass, to first order, as α = 10.46 would in a round band. By direction and band, the masses run from about 6.4 to 23 or more, so one mass stands for them only roughly. The polaron's binding and mass are unsure, since so strongly coupled a carrier may well trap itself and hop, which a large polaron's model doesn't describe. None of these numbers for the electrons counts as a value, since in r²SCAN another valley, or a flat stretch of the band, lies within 0.05 eV of their edge, and the model leaves that out.", "Holes, at Γ: the conductivity mass is 4.2, and α uses ⟨√m⟩² = 3.6, over 2 bands. Summed over the polar modes, α is 5.42, and with a mean phonon of 77 meV the length √(ħ/2mω) is 3.7 Å. The polaron is bound by 453 meV, and its mass is 23. With the band's anisotropy, the coupling adds to the polaron's mass, to first order, as α = 5.96 would in a round band. The bands' mixing, which is left out, would make the polaron heavier. By direction and band, the masses run from about 1.3 to 11 or more, so one mass stands for them only roughly. The polaron's mass counts as no value, since at so strong a coupling it rises steeply with any error in α, and the carrier may trap itself. Many carriers would lie further from the edge than the band was followed, so the conductivity mass and the polaron's mass are rough.", "Each band within 0.12 eV of an edge is calculated out to 0.4 Å⁻¹ from it, and interpolated smoothly between the calculated directions. The conductivity mass is from the carriers' mean squared speed in those bands, by Boltzmann's weights. Their kT is set to two fifths of the phonons' energy, so that a parabolic band's current would be carried at that energy.", "For the coupling and the range of masses, a band is taken as a parabola in each direction, which understates α and the polaron's mass where it flattens further out. Where it doesn't reach the phonons' energy, the parabola is fitted where it comes nearest to that, and is rough. In the coupling, a split-off band counts by its Boltzmann factor at 300 K, or is left out if it's over 0.04 eV away and flat in some direction. A polaron's mass is the conductivity mass times the factor that Feynman's whole solution gives for the ellipsoid that best fits its band."]}, "run_times": {"this_property": ["r²SCAN DFPT Γ-point phonons, permittivity and Born charges with their ground state (36 atoms, 50 k-points, further k-points of its own for the field's response): 2.8 min on 16 vCPUs (AMD EPYC).", "r²SCAN single point with band energies, 2 runs (36 atoms, 25 k-points): 18 s (bands at 56 k-points) and 42 s (bands at 196 k-points) on 16 vCPUs (AMD EPYC).", "Together these used 61 vCPU-minutes."]}}